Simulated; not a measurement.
{"formula": "MnRhGe", "space_group": "Ima2", "property": "magnetic moments under pressure", "method": {"name": "r²SCAN, from cells of slightly less and more volume with the shape and atoms relaxed, at 0 K", "program": "dft", "known_error": "In our tests of r²SCAN on three strongly magnetic metals, the net moment's fall with pressure was within 12% of the measured one in two of them, but three times too small in YFe₂, and in 29 crystals whose d ln m/d ln V was 1 or more, another meta-GGA found no magnetic order in half, and typically differed by a factor of two in the rest."}, "notes": ["r²SCAN can give V, Cr or Mn moments that are too large, or that the real metal lacks, and may then make it far too soft. In one test, on ten metals in which a third or more of the atoms were of those elements and had at least 1 μB, three bulk moduli were 24 to 43% below the measured ones, and the rest within 18%.", "The remaining notes are on the crystal's structure and ground state.", "r²SCAN can give a metal moments that are too large, or that the real one lacks, and can choose the wrong order.", "r²SCAN's large moments on Mn made several metals' volumes over 5% too large in our tests."], "values": {"log_moment_slope_with_log_volume": 0.41, "hydrostatic_bulk_modulus_GPa": 153}, "structure": {"cell": {"a": 7.172, "b": 11.254, "c": 6.553}, "sites": [["Mn", "4b", 0.25, 0.0072, 0], ["Mn", "4b", 0.25, 0.2163, 0.3717], ["Mn", "4b", 0.25, 0.6935, 0.8926], ["Rh", "4a", 0, 0, 0.3358], ["Rh", "8c", 0.0301, 0.6281, 0.223], ["Ge", "4b", 0.25, 0.0245, 0.5943], ["Ge", "8c", 0.0043, 0.6672, 0.5917]], "relaxed_in": "r²SCAN", "starting_structure": "a measured one from the Crystallography Open Database"}, "ground_state": {"method": "r²SCAN", "program": "dft", "energy_above_hull_meV_per_atom": 0, "magnetic_order": "ferromagnetic"}, "notes_on_the_results": {"notes": ["With 2% less and more volume (steps of 0.02 in ln V), and the shape and atoms relaxed, in the same magnetic order, the pressure changes by +3.23 and −2.91 GPa, which is a bulk modulus of 153 GPa. Each 1% of volume changes a by 0.47%, b by 0.30% and c by 0.23%.", "The integral of the spin density's size, which is 1.52 μB per atom, changes by −0.82% when squeezed and by +0.80% when stretched, so d ln m/d ln V is 0.41. The net moment changes by −0.023 and +0.024 μB per formula unit."]}, "run_times": {"this_property": ["r²SCAN relaxation in a fixed cell, 8 runs (18 atoms, 384 k-points, spin-polarised): from 1.9 min (2 steps) to 3.3 min (4 steps) on 16 vCPUs (AMD EPYC), summing to 20 min."]}}